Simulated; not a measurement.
{"material": "amorphous Ge₂₁Te₅₈Se₂₁", "family": "selector and phase-change alloys", "design": {"base": "Te", "second": "Se", "second_percent": 21, "third": "Ge", "third_percent": 21, "fourth": null, "fourth_percent": 0}, "nominal_atomic_percent": {"Ge": 21.0, "Se": 21.0, "Te": 58.0}, "method": "One cell of this glass, which learned potentials quenched from the melt and DFT then relaxed. One cell's values scatter about the glass's. The melts were cooled under a load, which was chosen to bring six trial glasses near their measured densities. So fast a quench leaves more disorder than a real glass has, and the composition may really crystallise or unmix. VASP then calculated the cells in r²SCAN+rVV10 at one k-point, without spin. A cell counts as relaxed if no force is over 0.15 eV/Å. A learned potential proposes how the ions follow a strain or a field, and directions in which it slides are pinned. That can leave one cell's modulus a fifth too high. The moduli are Voigt's averages, an upper bound. Neighbours are counted within 0.4 Å of the sum of their covalent radii but not across four-membered rings, and their means are over the atoms. The mean bond length averages each kind of bond's median. The formation energy is from the elements' crystals and molecules, whose runs had their own cutoff and k-meshes, with no correction. The electrons' responses are plain r²SCAN's. The spectrum is of independent electrons on a finer mesh, with the empty bands raised by HSE06's shift. Tauc's line is fitted where α is 100,000 to 400,000 per cm. The index is at 1550 nm, from that spectrum alone. The index leaves out the defects' absorption, below the Tauc gap or under 0.25 eV in r²SCAN. A nearly gapless cell's index can be a fifth from the others'.", "check_against_measurements": {"summary": "Against measurements on chalcogenide films and glasses, this method's mean error, and its root-mean-square error in a change, were: density 3% low and 4% (32 cases, and 1 with no value); Young's modulus 14% low and 20% (32 cases); index 7% high and 11% (18 cases); dielectric constant κ 4% high and 24% (8 cases, and 2 with no value); Tauc gap 22% low and 29% (27 cases). Over amorphous materials of all sorts, they were 1% high and 2% for 50 bond lengths, and 1% high and 13% for 53 coordination numbers. Between like materials the Tauc gap did no better than predicting no change. There were too few cases to judge dielectric constant κ. No formation energy or thermal conductivity was compared.", "properties": {"density": {"bar": "met", "least_change_taken_as_resolved": "10%"}, "Young's modulus": {"bar": "missed, with an error in a change of 20%, against a bar of 13% and 44% for predicting no change", "least_change_taken_as_resolved": "22%"}, "refractive index": {"bar": "missed, with an error in a change of 11%, against a bar of 3.5% and 22% for predicting no change", "least_change_taken_as_resolved": "13%"}, "mean bond length": {"bar": "missed, with an error in a change of 2.7% among films, against a bar of 2% and 22% for predicting no change", "least_change_taken_as_resolved": "4%"}, "mean coordination number": {"bar": "missed, with an error in a change of 13% (15% among films), against a bar of 10% and 69% for predicting no change", "least_change_taken_as_resolved": "17%"}}, "failed": {"Tauc gap, between like materials": "an error in a change of 29%, against a bar of 9% and 24% for predicting no change"}}, "atoms_in_the_cell": {"Ge": 21, "Se": 21, "Te": 58}, "density_g_per_cm3": 5.08, "youngs_modulus_gpa": 20.129, "mean_coordination": 2.46, "mean_bond_length_angstrom": 2.604, "formation_energy_ev_per_atom": 0.011, "static_dielectric_constant": 18.88, "refractive_index": 3.793, "tauc_gap_ev": 0.74, "bulk_modulus_gpa": 13.758, "shear_modulus_gpa": 8.012, "electronic_dielectric_constant": 13.254, "hse06_gap_between_levels_at_gamma_ev": 0.625, "failures": [], "structure_from_the_learned_potential": {"cubic_cell_side_angstrom": 14.983, "positions_angstrom": {"Ge": [[6.347, 5.9, 13.27], [11.281, 0.432, 9.848], [5.568, 11.96, 14.304], [10.621, 3.041, 2.973], [5.598, 8.466, 3.73], [12.244, 9.236, 14.508], [5.944, 0.537, 8.871], [4.349, 13.55, 2.308], [6.829, 2.983, 14.114], [0.485, 0.858, 6.649], [3.739, 1.251, 8.008], [3.665, 6.015, 3.559], [9.409, 8.234, 4.037], [1.843, 12.47, 14.933], [7.286, 14.79, 0.92], [12.511, 8.712, 6.134], [14.077, 14.722, 8.39], [13.284, 1.474, 3.69], [10.709, 6.28, 1.257], [12.218, 12.488, 14.044], [8.565, 4.492, 3.395]], "Se": [[8.182, 4.437, 12.783], [7.64, 13.151, 14.161], [5.432, 4.667, 0.122], [10.493, 10.78, 14.867], [11.918, 2.893, 5.018], [11.272, 7.058, 14.052], [13.565, 0.368, 10.645], [8.433, 1.849, 0.451], [5.0, 0.398, 0.902], [4.358, 7.618, 1.904], [8.387, 5.817, 1.422], [4.699, 5.992, 11.576], [3.623, 12.975, 13.37], [7.678, 9.323, 2.875], [12.012, 4.366, 1.51], [1.907, 5.707, 0.113], [5.124, 11.393, 1.559], [5.236, 6.647, 5.242], [0.037, 12.574, 8.103], [1.971, 13.549, 2.103], [11.313, 8.149, 2.603]], "Te": [[2.777, 14.65, 6.198], [0.588, 11.533, 11.585], [2.169, 0.888, 10.059], [10.893, 14.792, 13.658], [11.639, 11.756, 3.531], [1.559, 3.826, 11.924], [13.208, 13.097, 1.642], [8.684, 6.183, 5.433], [13.479, 9.462, 12.19], [2.096, 1.841, 13.972], [7.41, 8.263, 13.768], [6.792, 8.39, 8.743], [14.191, 9.37, 1.39], [3.749, 3.723, 7.178], [4.838, 10.668, 4.865], [10.574, 2.91, 10.175], [11.461, 0.605, 2.021], [1.531, 9.84, 0.052], [6.701, 3.996, 7.317], [7.842, 0.284, 7.09], [12.69, 6.188, 5.444], [4.0, 3.472, 2.978], [8.606, 12.689, 7.845], [12.914, 3.468, 8.77], [14.663, 1.743, 0.203], [2.262, 13.05, 9.426], [11.716, 11.554, 11.2], [7.168, 5.72, 9.485], [5.954, 11.736, 8.118], [1.132, 6.318, 4.101], [9.683, 13.938, 11.279], [5.491, 9.928, 12.656], [0.355, 2.81, 2.727], [6.74, 2.394, 10.449], [8.054, 13.891, 3.25], [0.715, 3.385, 6.273], [1.531, 8.393, 5.981], [3.139, 7.184, 13.346], [5.613, 14.331, 4.516], [0.111, 13.621, 13.287], [5.615, 13.366, 10.337], [14.232, 14.389, 4.865], [14.015, 4.396, 12.462], [2.297, 8.688, 10.365], [1.506, 6.379, 9.076], [6.543, 2.912, 3.924], [11.666, 14.591, 7.411], [10.141, 9.833, 5.924], [11.055, 5.167, 7.401], [9.521, 10.024, 11.962], [13.739, 6.747, 9.349], [5.374, 1.366, 12.652], [14.486, 6.265, 14.591], [2.15, 10.533, 4.339], [13.802, 10.604, 4.869], [2.936, 10.27, 8.184], [9.355, 9.272, 9.21], [13.388, 9.304, 8.522]]}}, "structure_relaxed_by_dft": {"cubic_cell_side_angstrom": 15.125, "positions_angstrom": {"Ge": [[6.353, 6.047, 13.3], [11.33, 0.274, 9.82], [5.547, 12.167, 14.48], [10.811, 3.191, 3.074], [5.676, 8.598, 3.676], [12.659, 9.287, 14.763], [5.937, 0.5, 8.953], [4.347, 13.771, 2.323], [6.817, 3.121, 14.196], [0.442, 0.785, 6.553], [3.798, 1.31, 8.015], [3.769, 6.105, 3.537], [9.503, 8.356, 4.019], [1.85, 12.676, 15.094], [7.239, 15.033, 0.866], [12.589, 8.756, 6.224], [14.198, 14.892, 8.4], [13.212, 1.345, 3.843], [10.97, 6.408, 1.348], [12.386, 12.698, 14.242], [8.688, 4.55, 3.294]], "Se": [[8.17, 4.53, 12.804], [7.576, 13.393, 14.249], [5.552, 4.889, 0.126], [10.9, 10.859, 14.979], [11.837, 2.741, 5.216], [11.627, 7.137, 14.287], [13.594, 0.406, 10.649], [8.432, 1.919, 0.349], [4.956, 0.495, 0.893], [4.34, 7.773, 1.892], [8.657, 5.825, 1.284], [4.595, 5.989, 11.703], [3.622, 13.245, 13.55], [7.779, 9.393, 2.795], [12.362, 4.605, 1.885], [2.061, 5.617, 0.038], [5.137, 11.603, 1.601], [5.351, 6.776, 5.181], [0.037, 12.733, 8.207], [1.966, 13.785, 2.111], [11.419, 8.378, 2.605]], "Te": [[2.799, 14.729, 6.29], [0.672, 11.691, 11.668], [2.119, 1.096, 9.995], [11.004, 14.877, 13.705], [11.793, 11.857, 3.57], [1.186, 3.694, 12.136], [13.3, 13.251, 1.676], [8.785, 6.253, 5.297], [13.832, 9.482, 12.409], [1.786, 1.668, 14.12], [7.459, 8.419, 13.694], [6.969, 8.354, 8.939], [14.572, 9.504, 1.499], [3.987, 3.766, 7.094], [4.933, 10.76, 4.921], [10.391, 2.686, 10.156], [11.404, 0.775, 2.022], [1.718, 10.042, 0.094], [6.757, 4.064, 7.245], [7.827, 0.188, 7.175], [12.794, 6.213, 5.591], [4.255, 3.58, 2.872], [8.643, 12.785, 8.007], [12.764, 3.683, 9.117], [14.508, 1.431, 0.215], [2.224, 13.277, 9.544], [12.073, 11.541, 11.448], [7.225, 5.664, 9.55], [5.963, 11.749, 8.276], [1.236, 6.389, 4.14], [9.876, 13.852, 11.356], [5.478, 10.159, 12.82], [0.295, 2.551, 3.011], [6.85, 2.282, 10.596], [8.021, 14.082, 3.182], [0.563, 3.272, 5.886], [1.648, 8.431, 6.006], [3.145, 7.232, 13.437], [5.62, 14.533, 4.522], [15.108, 13.754, 13.479], [5.552, 13.484, 10.407], [14.197, 14.339, 4.94], [13.916, 4.438, 12.947], [2.421, 8.941, 10.503], [1.746, 6.595, 9.147], [6.697, 2.886, 3.901], [11.804, 14.465, 7.421], [10.182, 9.867, 6.012], [11.083, 5.291, 7.516], [9.848, 9.881, 12.045], [14.132, 6.755, 9.516], [5.281, 1.534, 12.778], [14.774, 6.326, 14.915], [2.238, 10.644, 4.411], [13.923, 10.652, 4.951], [2.958, 10.53, 8.305], [9.574, 9.202, 9.287], [13.453, 9.279, 8.631]]}}, "run_times": ["melt and quench on a learned NEP in LAMMPS, and an anneal on PET-MAD-S 1.6, 6 runs (100 atoms): 819 to 1,059 s each on 4 vCPUs (AMD EPYC).", "r²SCAN+rVV10 relaxation in VASP, 6 runs (100 atoms): 660 to 1,915 s each on 16 vCPUs (AMD EPYC, Intel Xeon).", "r²SCAN response to a field in VASP, with no result, 2 runs: 110 to 122 s each on 16 vCPUs (AMD EPYC, Intel Xeon).", "r²SCAN+rVV10 elastic constants in VASP, 6 runs (100 atoms): 901 to 1,395 s each on 16 vCPUs (AMD EPYC).", "HSE06 levels in VASP, 4 runs (100 atoms): 166 to 442 s each on 16 vCPUs (AMD EPYC).", "r²SCAN optical spectrum in VASP, 4 runs (100 atoms): 560 to 741 s each on 16 vCPUs (AMD EPYC, Intel Xeon).", "r²SCAN response to a field in VASP, 2 runs (100 atoms): 3,575 to 4,802 s each on 16 vCPUs (AMD EPYC).", "r²SCAN+rVV10 force constants in VASP, 2 runs (100 atoms): 562 to 774 s each on 16 vCPUs (AMD EPYC, Intel Xeon)."]}